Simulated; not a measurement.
{"formula": "HgCd3Se4", "space_group": "P-43m", "property": "point defect", "of": {"defect": "Li on Hg's site"}, "method": {"name": "DD-RSH-CAM supercell at one k-point, with the atoms held where r²SCAN+rVV10 left them after a search in PBEsol, and corrected for its size", "program": "VASP 6.6.1, with our DFT code for the band gap and the permittivities, and pydefect 0.10.1 for the correction", "known_error": "Four deep acceptors' levels were 0.4 to 1.2 eV deeper than measured."}, "notes": ["Charges from +1 to −1 were calculated, in a supercell of 48 atoms whose images lie 10.6 Å apart. There, at one mean-value k-point, away from Γ, VASP relaxed ten defect structures with PBEsol, and then, with r²SCAN+rVV10, the best at each charge that the defect held. A relaxation stops, often at its first step in the second functional, once it is predicted to gain under 4 meV more in the first or 8 meV in the second, and that gain is counted. One that runs out of steps may have up to 50 meV left. The size correction (after Kumagai and Oba) uses a static permittivity of 13.1.", "This Li has no valence electron left to give once the defect's charge is −1, so at +1 the further holes are on the host's atoms. Only the nearest neighbours are listed, so longer bonds may be left out.", "The remaining notes are on the crystal's structure and ground state.", "Without spin–orbit coupling, a narrow gap in r²SCAN+rVV10 of a compound of Sb, Te, Hg or Tl can be too wide as well as too narrow.", "With spin–orbit coupling a gap in r²SCAN+rVV10 is usually too narrow, so it needn't be nearer the real one than the gap without."], "caution": "Some of these results are doubtful; see the notes after them.", "structure": {"cell": {"a": 6.112}, "sites": [["Hg", "1a", 0, 0, 0], ["Cd", "3c", 0, 0.5, 0.5], ["Se", "4e", 0.2516, 0.2516, 0.2516]], "relaxed_in": "r²SCAN+rVV10", "starting_structure": "a calculated one from the Alexandria database"}, "values": {"host_band_gap_eV": 1.44, "stable_charges": [1, -1], "further_charges_may_be_stable": true, "transition_levels": [{"charges": "+1/-1", "above_valence_band_eV": 0.22, "below_conduction_band_eV": 1.22}]}, "ground_state": {"method": "r²SCAN+rVV10", "program": "our DFT code", "energy_above_hull_meV_per_atom": 9, "magnetic_order": "none"}, "notes_on_the_results": {"notes": ["VASP then ran DD-RSH-CAM on three of the defect's structures and on the perfect cell, with the atoms held. Those are the states that were stable in r²SCAN or might become so, and the hybrid hasn't tested any other charge. The valence-band top is the perfect cell's highest level, moved by r²SCAN's step from its k-point to the true top, and the gap of 1.4 eV is DD-RSH-CAM's by our DFT code. These values leave out spin–orbit coupling, which narrows the ground state's gap by 0.11 eV. DD-RSH-CAM's share of exact exchange falls from 100% at short range to 13% at long range, which is the inverse of the crystal's electronic permittivity, and is half way between at 0.4 Å.", "As the Fermi level rises through the gap, the defect's charge goes from +1 to −1. (+1/−1) lies 0.22 eV above the valence-band top and 1.22 eV below the conduction-band bottom. It takes more than one electron at once (negative U), and there the charge 0 lies 0.18 eV higher by a hydrogen-like estimate.", "Counting from the valence-band top, the study from r²SCAN+rVV10's energies, in HSE06's gap of 1.1 eV, has (0/−1) shallow, about 0.048 eV from the valence-band top by a hydrogen-like model.", "At a charge of −1, it has 4 Se at 2.54 Å, where Hg had 4 Se at 2.66 Å. At a charge of +1, it has 4 Se at 2.41 to 2.56 Å, where Hg had 4 Se at 2.66 Å, and lies 0.5 Å off the site, and 2 Se atoms have moved 1.0 Å off their sites, and two Se have formed a bond of 2.42 Å.", "A charge of 0 came out stable in r²SCAN, and here its energy is only an estimate, so the level that skips it may be false."]}, "run_times": {"this_property": ["Our DFT code, r²SCAN DFPT permittivity and Born charges with their ground state (8 atoms, 256 k-points, further k-points of its own for the field's response): 45 s on 16 vCPUs (Intel Xeon).", "Our DFT code, RPA@r²SCAN dielectric matrix at one q-point with its ground state (8 atoms, 4 k-points, 952 empty bands, 150 eV screening cutoff): 20 s on 16 vCPUs (Intel Xeon).", "Our DFT code, DD-RSH-CAM single point (8 atoms, 5×5×5 k-mesh): 65 s on 16 vCPUs (Intel Xeon).", "Our DFT code, r²SCAN single point, 2 runs (8 atoms): 7 s (54 k-points) and 10 s (256 k-points) on 4 vCPUs (AMD EPYC).", "Our DFT code, r²SCAN single point with band energies, 2 runs (8 atoms, 5×5×5 k-mesh): 6 s (bands at 2 k-points) and 14 s (bands at 36 k-points) on 4 vCPUs (AMD EPYC).", "Our DFT code, HSE06 single point (8 atoms, 5×5×5 k-mesh): 26 s on 16 vCPUs (AMD EPYC).", "Our DFT code, r²SCAN single point with band energies (8 atoms, 5×5×5 k-mesh, bands at 4 k-points): 6 s on 4 vCPUs (Intel Xeon 6975P-C).", "Our DFT code, r²SCAN DFPT Γ-point phonons, permittivity and Born charges with their ground state (8 atoms, 256 k-points, further k-points of its own for the field's response): 2.3 min on 4 vCPUs (AMD EPYC 9R45).", "pydefect, finite-size charge corrections, 15 runs: 2 to 6 s each on 4 vCPUs, summing to 47 s.", "Its runs, timed or not, include those on the perfect crystal, and the semilocal search for the defect's structures."]}}